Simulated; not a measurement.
{"formula": "FeRh3Ga2", "space_group": "P-3m1", "property": "orbital make-up of the electronic states", "method": {"name": "r²SCAN, with Löwdin's projections of the states", "program": "our DFT code", "known_error": "In our tests on 61 crystals, our DFT code and VASP agreed within 0.05 eV on a centre and 1 point on a share nine times in ten, but another choice of orbitals often changes a share by 10 to 60% of itself, and typically moves a centre by 0.1 eV, or by 0.3 for an early metal's d and 0.7 for a metal's p."}, "notes": ["Our DFT code projects the states on free atoms' orbitals, made orthogonal by Löwdin's method, and our own script averages over energy, so counts and shares are approximate.", "A shell's centre is the mean energy of the middle 80% of its filled states, over all its element's atoms, and its marks are the means around their 10% and 90% points. Its count includes its share of the bonds, so a formally empty shell has one too.", "Energies are from the Fermi level, and states are counted down to −12 eV, or −17 for Ga 4s and Ga 4p. A shell may have gaps between its marks, so its centre is a mean and needn't be a level. Weight in a distant band can pull a mark far out, and the centre too.", "Densities of states are of both spins, and are converged to about 5%, except beside narrow peaks and in dips. Those at the Fermi level are averaged over about 0.1 eV, so beside a steep edge they take in its tail.", "The rest of the states lies in shells that aren't named, such as most elements' outer s, or in no orbital, as between the atoms. Most metals' empty p shells aren't projected on, so their neighbours' counts and shares take in part of that weight.", "The remaining notes are on the crystal's structure and ground state.", "r²SCAN puts the magnetic metals Cr, Fe and Co too low in energy beside many of their compounds, so one that has been made can seem unstable, most of all where that element is among its competing phases.", "r²SCAN can give a metal moments that are too large, or that the real one lacks, and can choose the wrong order."], "values": {"filled_shells": {"Fe 3d": {"electrons_per_atom": 6.4, "centre_eV": -4.12, "lower_mark_eV": -5.8, "upper_mark_eV": -1.6}, "Rh 4d": {"electrons_per_atom": 8.4, "centre_eV": -3.26, "lower_mark_eV": -5.6, "upper_mark_eV": -1.5}, "Ga 4s": {"electrons_per_atom": 1.1, "centre_eV": -8.07, "lower_mark_eV": -10.0, "upper_mark_eV": -3.9}, "Ga 4p": {"electrons_per_atom": 2.2, "centre_eV": -4.6, "lower_mark_eV": -7.8, "upper_mark_eV": -1.8}}, "states_at_the_fermi_level_per_eV_per_atom": 0.54, "mean_states_per_eV_per_atom_in_ranges_from_the_fermi_level": {"−1.5 to 0 eV": 0.36, "−0.3 to 0 eV": 0.25, "0 to 0.3 eV": 0.82, "0 to 1.5 eV": 0.77}, "shares_at_the_fermi_level_percent": {"Rh 4d": 56, "Fe 3d": 33, "Ga 4p": 7, "Ga 4s": 1, "the rest": 3}, "states_at_the_fermi_level_per_eV_per_atom_of_its_element": {"Fe 3d": 1.07, "Rh 4d": 0.61, "Ga 4s": 0.015, "Ga 4p": 0.11}}, "structure": {"cell": {"a": 4.235, "c": 5.191}, "sites": [["Fe", "1a", 0, 0, 0], ["Rh", "1b", 0, 0, 0.5], ["Rh", "2d", "1/3", "2/3", 0.1692], ["Ga", "2d", "1/3", "2/3", 0.6759]], "relaxed_in": "r²SCAN", "starting_structure": "a guess, made by putting other elements into another crystal's structure, and relaxing or resizing it with learned potentials"}, "ground_state": {"method": "r²SCAN", "program": "our DFT code", "energy_above_hull_meV_per_atom": 1, "magnetic_order": "ferromagnetic"}, "notes_on_the_results": {"notes": ["Within 1.5 eV of the Fermi level the density of states, per eV and atom and averaged over about 0.1 eV, is highest (1.01) at +1.10 eV. It stays above half of that from −0.03 to +1.33 eV. Within 1.5 eV of the Fermi level it is lowest (0.090) at −0.30 eV."]}, "run_times": {"this_property": ["Our DFT code, r²SCAN single point with density of states (6 atoms, 700 k-points, 4,212-point k-mesh for the density of states, spin-polarised): 28 s on 16 vCPUs (AMD EPYC)."]}}